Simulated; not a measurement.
{"formula": "SrBePF", "space_group": "P4/nmm", "property": "band gap under pressure", "method": {"name": "r²SCAN, from cells of slightly less and more volume with the shape and atoms relaxed, at 0 K", "program": "dft", "known_error": "In our tests of r²SCAN on nine mostly stiff crystals without moments, the gap's dE/d ln V was on average 1.0 eV from the measured one and its dE/dP 7 meV per GPa, though a soft crystal's error per GPa can be many times that."}, "notes": ["The remaining notes are on the crystal's structure and ground state.", "The gap in r²SCAN is typically 20 to 30% too narrow, by our tests."], "caution": "Some of these results are doubtful; see the notes after them.", "structure": {"origin_choice": 2, "cell": {"a": 3.83, "c": 8.908}, "sites": [["Sr", "2c", 0.25, 0.25, 0.3311], ["Be", "2a", 0.75, 0.25, 0], ["P", "2c", 0.25, 0.25, 0.8624], ["F", "2b", 0.75, 0.25, 0.5]], "relaxed_in": "r²SCAN", "starting_structure": "a calculated one, made by putting other elements into a structure from the Materials Project or the Crystallography Open Database and relaxing it with the learned potential PET-OMat"}, "values": {"gap_slope_with_pressure_meV_per_GPa": -11.5, "gap_slope_with_log_volume_eV": 0.84, "least_direct_gap_slope_with_log_volume_eV": 0.84, "hydrostatic_bulk_modulus_GPa": 73.3}, "ground_state": {"method": "r²SCAN", "program": "dft", "energy_above_hull_meV_per_atom": 0, "band_gap_eV": 1.7, "magnetic_order": "none"}, "notes_on_the_results": {"notes": ["With 2% less and more volume (steps of 0.02 in ln V), and the shape and atoms relaxed, the pressure changes by +1.53 and −1.41 GPa, which is a bulk modulus of 73.3 GPa. Each 1% of volume changes a by 0.30% and c by 0.40%.", "The r²SCAN gap changes by −17 meV when squeezed and by +17 meV when stretched, so dE/d ln V is 0.84 eV and dE/dP is −11.5 meV per GPa.", "The gap stays direct, so the least direct gap has nearly the same slope.", "A slope of under 1 eV in the volume is within the method's error, so even its sign is unsure."]}, "run_times": {"this_property": ["r²SCAN relaxation in a fixed cell, 5 runs (8 atoms, 294 k-points): from 8 s (1 step) to 16 s (3 steps) on 4 vCPUs (Intel Xeon), summing to 57 s.", "r²SCAN single point with band energies, 3 runs (8 atoms, 72 k-points): from 7 s (bands at 26 k-points) to 7 s (bands at 24 k-points) on 4 vCPUs (Intel Xeon), summing to 21 s.", "Together these used 5.2 vCPU-minutes."]}}